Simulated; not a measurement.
{"formula": "Sr3Mn2WO9", "space_group": "P-3m1", "property": "optical response and colour of a metal", "method": {"name": "r²SCAN+U (U = 1.7 eV on Mn and 3 eV on W)", "program": "dft", "known_error": "In our tests on 21 metals, its reflectance near 633 nm missed the measured one by 4 percentage points in the median, but by 19 to 28 in copper, TiN and AuAl₂, and in an earlier test by 38 in VN."}, "notes": ["The spectrum is that of independent particles, without local fields or spin–orbit coupling. The free electrons' damping isn't calculated, but taken as 0.1 eV. The transitions between bands are smeared by 0.1 eV, and their lifetimes, which would smooth peaks and dips, are left out.", "A reflectance is a flat surface's at normal incidence, and the colour is that of its mirror reflection in daylight. They and ε are means over polarisations. The film is free-standing and has that mean ε, and the sunlight is AM1.5G. The sphere is far smaller than the wavelength, and a value for a range is a mean over photon energy. The dip is the lowest clear local minimum from 390 to 750 nm, and its place is only rough.", "These are the figures of the magnetic order that is given, and can change much with that order. The plasma energy and colour can be far off if the moments are false.", "The remaining notes are on the crystal's structure and ground state.", "r²SCAN+U can choose the wrong magnetic order, or give one to a crystal that really has none."], "caution": "Some of these results are doubtful; see the notes after them.", "values": {"unscreened_plasma_energy_of_free_electrons_eV": null, "polarisation_of_plasmon_and_onset": "none, as they are those of the mean ε", "lowest_plasmon_eV": null, "interband_onset_eV": null, "reflectance_percent": {"450 nm": 10, "550 nm": 16, "633 nm": 24, "650 nm": 24}, "permittivity_at_633_nm": {"ε1": 3.7, "ε2": 5.0}, "dip_in_reflectance": {"wavelength_nm": 430, "reflectance_percent": 9}, "interband_ε2": {"0.5 eV": 19, "0.75 eV": 7.1, "1 eV": 3.2, "1.25 eV": 3.3, "1.5 eV": 3.4, "2 eV": 4.7, "3 eV": 0.73, "5 eV": 5.8}, "colour_CIELAB": {"L*": 48, "a*": 5, "b*": 16, "C*": 16}, "sunlight_absorbed_by_an_opaque_piece_percent": 79, "daylight_through_a_10_nm_film_percent": 70, "width_of_hyperbolic_range_eV": 0.0, "absorption_of_a_small_sphere_in_water_um2_per_um3": {"400 to 700 nm": 12, "700 to 1350 nm": 7.0}, "mean_interband_ε2_from_800_to_2500_nm": 5.9}, "structure": {"cell": {"a": 5.564, "c": 6.859}, "sites": [["Sr", "1a", 0, 0, 0], ["Sr", "2d", "1/3", "2/3", 0.3132], ["Mn", "2d", "1/3", "2/3", 0.8415], ["W", "1b", 0, 0, 0.5], ["O", "3e", 0.5, 0, 0], ["O", "6i", 0.162, 0.838, 0.6608]], "relaxed_in": "r²SCAN+U (U = 1.7 eV on Mn and 3 eV on W)", "starting_structure": "a calculated one from the Alexandria database"}, "ground_state": {"method": "r²SCAN+U", "program": "dft", "energy_above_hull_meV_per_atom": 0, "magnetic_order": "ferromagnetic", "kind_of_order_is_decided_in_this_method": false}, "notes_on_the_results": {"notes": ["In this method it is a semimetal, whose few free carriers depend on how the Fermi level is smeared. Their plasma energy comes out about 0.7 eV (0.8 across c and 0.5 along c), which is too rough to count as a value, and the plasmon gets none either.", "Up to 8 eV, the mean ε₂ of the transitions between bands has local peaks of 20 at 0.4 eV, 5.1 at 1.9 eV and 5.8 at 5.0 eV. It is already over 1 at 0.3 eV, the lowest energy that is looked at, so no onset is given. But it falls under 1 higher up. Counting only energies below 5 eV, it stays there longest from 2.88 eV, and that stretch ends at 3.75 eV.", "At 633 nm, depending on the polarisation, it reflects 21% across c and 29% along c, a contrast of 9 points by the unrounded values.", "Between 0.5 and 5 eV, a small sphere of it in water absorbs with its most prominent peak at 2.05 eV, where its cross-section for each volume is 16 μm² per μm³ and ε is 2.1 + 3.5i for the polarisation that absorbs most. By 5 eV that cross-section has risen further, to 33. The sphere's plasmon needs ε₁ near −3.5 and a small ε₂.", "From 0.54 eV to 0.88 eV, ε₁ is negative for one polarisation and positive for another. But to count as hyperbolic it has to be larger in size than ε₂ in both, and no such range is 0.05 eV wide. Within that stretch it comes nearest at 0.68 eV, where ε is −2.6 + 11i across c and 4.8 + 5.4i along c.", "The remaining notes are on the crystal's structure and ground state.", "The Mn ions lie on a symmetry axis and, by a rough count from the net moment, may have their d level partly filled, and no run started from a Jahn–Teller distortion that alternates from ion to ion. So r²SCAN+U could have missed a gap that needs such a distortion, or an order of the orbitals or charges.", "The crystal comes out as a metal with its U, which suits insulators: a U favours moments, and an order of charges or orbitals that would open a gap can be missed."]}, "run_times": {"this_property": ["r²SCAN+U single point with independent-particle optics (15 atoms, 525 k-points, 89 empty bands, spin-polarised): 55 min on 16 vCPUs (AMD EPYC)."]}}